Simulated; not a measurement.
{"formula": "ZnAlF5·2H2O", "space_group": "Imma", "property": "dielectric response", "method": {"name": "r²SCAN perturbation theory, at 0 K", "program": "dft"}, "notes": ["Harmonic stretches of bonds to H lie several per cent above the real ones.", "Any group that turns in the real crystal, and would add to the static permittivity, is held here in one orientation.", "The indices and the reflectance, at normal incidence, hold well below the gap and above the vibrations, and the polarisability is by Clausius and Mossotti's relation. A single permittivity is a mean over directions, and the single index and the reflectance follow from the mean electronic permittivity. The principal indices are listed lowest first, and the birefringence is their spread.", "Tensors have x along a and y in the plane of a and b, and a Born tensor is that of the atom at its site's listed position, with a row for each direction of the field. An element's sites are numbered in the structure's order.", "The listed frequencies are harmonic, at Γ and transverse, with each degenerate set given once. Stability away from Γ wasn't calculated.", "The remaining notes are on the crystal's structure and ground state.", "The gap in r²SCAN is typically 20 to 30% too narrow, by our tests."], "values": {"static_permittivity": 7.15, "electronic_permittivity": 2.1, "ionic_permittivity": 5.05, "refractive_index": 1.45, "principal_refractive_indices": [1.427, 1.454, 1.467], "birefringence": 0.04, "reflectance_below_the_gap": 0.034, "electronic_polarisability_Å3_per_formula_unit": 7.71, "static_permittivity_tensor": [[5.15, 0, 0], [0, 10.2, 0], [0, 0, 6.12]], "electronic_permittivity_tensor": [[2.15, 0, 0], [0, 2.04, 0], [0, 0, 2.11]], "born_charges_e": [{"site": "Zn", "mean": 2.22, "tensor": [[2.29, 0, 0], [0, 2.12, -0.02], [0, -0.03, 2.26]]}, {"site": "Al", "mean": 3.0, "tensor": [[2.98, 0, 0.07], [0, 3.15, 0], [0.08, 0, 2.86]]}, {"site": "O", "mean": -0.98, "tensor": [[-1.05, 0, 0], [0, -0.76, 0.1], [0, 0.13, -1.11]]}, {"site": "H", "mean": 0.55, "tensor": [[0.71, 0.09, -0.26], [0.1, 0.41, -0.04], [-0.32, -0.04, 0.53]]}, {"site": "F1", "mean": -1.08, "tensor": [[-1.61, 0, 0], [0, -0.83, 0], [0, 0, -0.79]]}, {"site": "F2", "mean": -1.1, "tensor": [[-1.1, -0.18, 0.04], [-0.18, -1.14, -0.32], [0.02, -0.31, -1.06]]}], "infrared_active_frequencies_cm-1": [83, 85, 109, 133, 152, 157, 174, 193, 225, 233, 237, 283, 323, 330, 361, 367, 394, 411, 436, 441, 444, 529, 562, 567, 595, 597, 607, 652, 1664, 1709, 3566, 3577, 3612], "permittivity_that_each_adds": [1.23, 0.19, 0.07, 0.0, 0.81, 0.06, 0.59, 0.18, 0.01, 0.0, 0.01, 0.02, 0.0, 0.39, 0.48, 0.01, 0.16, 0.06, 0.02, 0.05, 0.02, 0.02, 0.04, 0.1, 0.2, 0.2, 0.04, 0.02, 0.01, 0.0, 0.0, 0.01, 0.02], "other_optical_frequencies_cm-1": [105, 106, 121, 133, 142, 169, 171, 183, 200, 220, 225, 261, 263, 283, 313, 317, 327, 333, 338, 368, 371, 409, 410, 429, 479, 493, 559, 559, 600, 604, 619, 635, 685, 726, 733, 1655, 1710, 3567, 3590, 3600, 3611, 3614], "highest_polar_longitudinal_frequency_cm-1": 3672}, "structure": {"cell": {"a": 7.183, "b": 10.399, "c": 6.44}, "sites": [["Zn", "4a", 0, 0, 0], ["Al", "4c", 0.25, 0.25, 0.25], ["O", "8h", 0, 0.0687, 0.7067], ["H", "16j", 0.1082, 0.0905, 0.6231], ["F", "4e", 0, 0.25, 0.3131], ["F", "16j", 0.2131, 0.1277, 0.0571]], "relaxed_in": "r²SCAN", "starting_structure": "a calculated one from the Materials Project"}, "ground_state": {"method": "r²SCAN", "program": "dft", "energy_above_hull_meV_per_atom": 0, "magnetic_order": "none"}, "notes_on_the_results": {"notes": ["Of the 5.05 that the ions add to the mean permittivity, 1.23 comes from the vibration at 83 cm⁻¹ (kinetic energy 73% O and 17% Zn), 0.81 from that at 152 cm⁻¹ (57% Zn and 36% F) and 0.59 from that at 174 cm⁻¹ (52% Zn and 46% F). The polar vibrations' mean frequency, weighted by what each adds and taken over inverse squares, is 133 cm⁻¹.", "The lowest optical vibration's kinetic energy is 73% O and 17% Zn, and the highest one's 92% H.", "The structure's symmetry forbids piezoelectricity."], "on_the_method": {"known_error": "In our tests against measurements, in r²SCAN, electronic permittivities of main-group and closed-shell compounds were typically 4% too high (65 crystals), and static ones under 20 were 4% off (85, mostly measured at room temperature), but no tested crystal was molecular or hydrogen-bonded."}}, "run_times": {"this_property": ["r²SCAN DFPT Γ-point phonons, permittivity and Born charges with their ground state (26 atoms, 48 k-points, further k-points of its own for the field's response): 42 s on 16 vCPUs (AMD EPYC)."]}}